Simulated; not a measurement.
{"material": "amorphous Si₀.₇Y₀.₃O₁.₈₅ on 4H-SiC", "family": "amorphous insulators on GaN and silicon carbide", "design": {"channel": "4H-SiC", "host": "Si", "guest": "Y", "share": 0.3, "nitrogen": 0}, "what": "one periodic stack of amorphous Si₀.₇Y₀.₃O₁.₈₅ and 4H-SiC(0001), with two interfaces", "formula": "Y10C120H24O75Si144", "method": "Quenched from the melt with the learned potential PET-MAD, and partly relaxed in r²SCAN with the channel's inner planes held. The barriers use this stack's line-up, HSE06 edges for the channel, and dielectric-dependent PBE0 edges for the vibrating glass. The channel is two mirrored halves, whose backs are capped with hydrogen and face each other across a gap.", "check_against_measurements": {"summary": "Barriers for holes were compared with 18 photoemission values from three groups, mostly of simple oxides on GaN. A change of insulator within one group's values was 0.63 eV off, against 1.03 eV for predicting no change, but among the metal oxides alone it was hardly better than predicting no change. Barriers for electrons failed the same check (1.6 eV off, no better than no change), and oxynitrides, the interface's own dipole and the other properties are unchecked.", "properties": {"barrier for holes": {"bar": "missed, with an error in a change of 0.63 eV, where 0.5 was allowed and predicting no change gives 1.03", "least_change_taken_as_resolved": "0.65 eV"}}, "failed": {"barrier for electrons": "an error in a change of 1.63 eV, against a bar of 0.50 and 1.60 for predicting no change"}}, "known_limit": "Against 12 measured cases on GaN and SiC, ten of this method's conduction edges were within about 0.8 eV, as often high as low. MgO's was about 3 eV too low, and that of an oxide of Al and Ti 1.5 eV too high. So a change in the barrier for electrons between insulators was no better than predicting none.", "caveats": ["By our own rule, a cell is partly crystallised if its cations' strongest Bragg peak is over half a perfect crystal's. Glassy ones have 0.15 to 0.4 of it, and some lie between.", "The hybrid's gaps of these glasses can miss those of real films by about 2 eV either way. Silica's is 9.9 eV against a measured 8.9 (Afanas'ev and Stesmans, 2000), and MgO's barriers on GaN are 2.3 eV for holes and 0.1 for electrons, against a measured 1.2 and 2.8 (Supardan and colleagues, 2019)."], "against_photoemission": "This very pair wasn't compared. In the check's SiO₂ on 4H-SiC, the insulator's conduction edge over the channel's valence edge is 0.13 eV above one group's measured value, and the barrier for holes is 0.88 eV above one group's measured value. This design may miss by another amount.", "quench_ps": 13.8, "partly_crystallised": false, "strongest_bragg_peak_of_the_cations": 0.233, "barriers_ev": {"electrons": 1.175, "holes": 3.494}, "r2scan_gap_at_one_k_point_ev": 2.714, "largest_force_left_ev_angstrom": 0.067, "structure_from_learned_potential": {"lattice_angstrom": [[9.228, 5.328, 0.0], [-9.228, 5.328, 0.0], [0.0, 0.0, 44.789]], "sites_fractional": [["Si", 0.0003, 0.5047, 0.6105], ["Si", 0.1638, 0.8404, 0.6086], ["Si", 0.0003, 0.0052, 0.6102], ["Si", 0.1633, 0.3387, 0.611], ["Si", 0.3337, 0.6744, 0.6122], ["Si", 0.3345, 0.1815, 0.6133], ["Si", 0.5055, 0.505, 0.6125], ["Si", 0.6703, 0.8419, 0.6157], ["Si", 0.4932, 0.0012, 0.611], ["Si", 0.6655, 0.3337, 0.6136], ["Si", 0.8364, 0.6739, 0.6121], ["Si", 0.8363, 0.1749, 0.6117], ["C", 0.1673, 0.6727, 0.5973], ["C", 0.3319, 0.0101, 0.5978], ["C", 0.1672, 0.1733, 0.5979], ["C", 0.3355, 0.5055, 0.5994], ["C", 0.5017, 0.8379, 0.5986], ["C", 0.5021, 0.3383, 0.5979], ["C", 0.6686, 0.6738, 0.5995], ["C", 0.8335, 0.006, 0.5986], ["C", 0.6649, 0.1671, 0.5986], ["C", 0.8316, 0.5036, 0.5988], ["C", 0.9975, 0.8377, 0.5955], ["C", 0.9994, 0.3384, 0.5959], ["Si", 0.1668, 0.6673, 0.5553], ["Si", 0.3334, 0.0027, 0.5555], ["Si", 0.167, 0.1677, 0.5556], ["Si", 0.3339, 0.5011, 0.5562], ["Si", 0.501, 0.8341, 0.5561], ["Si", 0.5004, 0.3339, 0.5559], ["Si", 0.667, 0.6682, 0.5565], ["Si", 0.8327, 0.0007, 0.5561], ["Si", 0.6664, 0.1665, 0.556], ["Si", 0.8324, 0.5004, 0.5561], ["Si", 0.999, 0.8336, 0.5546], ["Si", 0.9996, 0.3337, 0.5549], ["C", 0.1667, 0.5, 0.5417], ["C", 0.3333, 0.8333, 0.5417], ["C", 0.1667, 1.0, 0.5417], ["C", 0.3333, 0.3333, 0.5417], ["C", 0.5, 0.6667, 0.5417], ["C", 0.5, 0.1667, 0.5417], ["C", 0.6667, 0.5, 0.5417], ["C", 0.8333, 0.8333, 0.5417], ["C", 0.6667, 1.0, 0.5417], ["C", 0.8333, 0.3333, 0.5417], ["C", 0.0, 0.6667, 0.5417], ["C", 0.0, 0.1667, 0.5417], ["Si", 0.1667, 0.5, 0.4994], ["Si", 0.3333, 0.8333, 0.4994], ["Si", 0.1667, 1.0, 0.4994], ["Si", 0.3333, 0.3333, 0.4994], ["Si", 0.5, 0.6667, 0.4994], ["Si", 0.5, 0.1667, 0.4994], ["Si", 0.6667, 0.5, 0.4994], ["Si", 0.8333, 0.8333, 0.4994], ["Si", 0.6667, 1.0, 0.4994], ["Si", 0.8333, 0.3333, 0.4994], ["Si", 0.0, 0.6667, 0.4994], ["Si", 0.0, 0.1667, 0.4994], ["C", 0.1667, 0.6667, 0.4853], ["C", 0.3333, 0.0, 0.4853], ["C", 0.1667, 0.1667, 0.4853], ["C", 0.3333, 0.5, 0.4853], ["C", 0.5, 0.8333, 0.4853], ["C", 0.5, 0.3333, 0.4853], ["C", 0.6667, 0.6667, 0.4853], ["C", 0.8333, 0.0, 0.4853], ["C", 0.6667, 0.1667, 0.4853], ["C", 0.8333, 0.5, 0.4853], ["C", 0.0, 0.8333, 0.4853], ["C", 0.0, 0.3333, 0.4853], ["Si", 0.1667, 0.6667, 0.4432], ["Si", 0.3333, 0.0, 0.4432], ["Si", 0.1667, 0.1667, 0.4432], ["Si", 0.3333, 0.5, 0.4432], ["Si", 0.5, 0.8333, 0.4432], ["Si", 0.5, 0.3333, 0.4432], ["Si", 0.6667, 0.6667, 0.4432], ["Si", 0.8333, 0.0, 0.4432], ["Si", 0.6667, 0.1667, 0.4432], ["Si", 0.8333, 0.5, 0.4432], ["Si", 0.0, 0.8333, 0.4432], ["Si", 0.0, 0.3333, 0.4432], ["C", 1.0, 0.5, 0.4293], ["C", 0.1667, 0.8333, 0.4293], ["C", 0.0, 0.0, 0.4293], ["C", 0.1667, 0.3333, 0.4293], ["C", 0.3333, 0.6667, 0.4293], ["C", 0.3333, 0.1667, 0.4293], ["C", 0.5, 0.5, 0.4293], ["C", 0.6667, 0.8333, 0.4293], ["C", 0.5, 1.0, 0.4293], ["C", 0.6667, 0.3333, 0.4293], ["C", 0.8333, 0.6667, 0.4293], ["C", 0.8333, 0.1667, 0.4293], ["Si", 1.0, 0.5, 0.387], ["Si", 0.1667, 0.8333, 0.387], ["Si", 0.0, 0.0, 0.387], ["Si", 0.1667, 0.3333, 0.387], ["Si", 0.3333, 0.6667, 0.387], ["Si", 0.3333, 0.1667, 0.387], ["Si", 0.5, 0.5, 0.387], ["Si", 0.6667, 0.8333, 0.387], ["Si", 0.5, 1.0, 0.387], ["Si", 0.6667, 0.3333, 0.387], ["Si", 0.8333, 0.6667, 0.387], ["Si", 0.8333, 0.1667, 0.387], ["C", 0.1667, 0.6667, 0.3729], ["C", 0.3333, 0.0, 0.3729], ["C", 0.1667, 0.1667, 0.3729], ["C", 0.3333, 0.5, 0.3729], ["C", 0.5, 0.8333, 0.3729], ["C", 0.5, 0.3333, 0.3729], ["C", 0.6667, 0.6667, 0.3729], ["C", 0.8333, 0.0, 0.3729], ["C", 0.6667, 0.1667, 0.3729], ["C", 0.8333, 0.5, 0.3729], ["C", 0.0, 0.8333, 0.3729], ["C", 0.0, 0.3333, 0.3729], ["H", 0.1667, 0.6667, 0.349], ["H", 0.3333, 0.0, 0.349], ["H", 0.1667, 0.1667, 0.349], ["H", 0.3333, 0.5, 0.349], ["H", 0.5, 0.8333, 0.349], ["H", 0.5, 0.3333, 0.349], ["H", 0.6667, 0.6667, 0.349], ["H", 0.8333, 0.0, 0.349], ["H", 0.6667, 0.1667, 0.349], ["H", 0.8333, 0.5, 0.349], ["H", 0.0, 0.8333, 0.349], ["H", 0.0, 0.3333, 0.349], ["Si", 0.9979, 0.498, 0.0], ["Si", 0.1669, 0.8351, 0.9985], ["Si", 0.9964, 0.998, 0.9999], ["Si", 0.1659, 0.3305, 0.9992], ["Si", 0.3301, 0.6668, 0.9999], ["Si", 0.3282, 0.1647, 0.9974], ["Si", 0.499, 0.5008, 0.9999], ["Si", 0.6659, 0.8331, 0.0011], ["Si", 0.5006, 0.0065, 0.002], ["Si", 0.6649, 0.3278, 0.9993], ["Si", 0.8304, 0.6651, 0.0016], ["Si", 0.8294, 0.1649, 0.9993], ["C", 0.1637, 0.6665, 0.0137], ["C", 0.3316, 0.001, 0.0139], ["C", 0.1646, 0.1646, 0.0139], ["C", 0.3328, 0.5004, 0.0136], ["C", 0.4987, 0.8352, 0.0134], ["C", 0.4984, 0.3319, 0.0121], ["C", 0.6651, 0.6662, 0.0152], ["C", 0.8308, 0.0003, 0.0139], ["C", 0.6675, 0.1677, 0.0153], ["C", 0.8303, 0.4975, 0.0135], ["C", 0.9985, 0.8311, 0.0137], ["C", 0.9977, 0.331, 0.0133], ["Si", 0.1661, 0.6668, 0.0559], ["Si", 0.3325, 0.0003, 0.056], ["Si", 0.1666, 0.1664, 0.0558], ["Si", 0.3332, 0.4999, 0.0559], ["Si", 0.4997, 0.8336, 0.0562], ["Si", 0.4993, 0.3327, 0.0554], ["Si", 0.6664, 0.6665, 0.0568], ["Si", 0.8332, 0.0006, 0.0562], ["Si", 0.6671, 0.1672, 0.0568], ["Si", 0.8327, 0.4994, 0.0561], ["Si", 0.0002, 0.833, 0.056], ["Si", 0.9996, 0.3326, 0.0558], ["C", 0.1667, 0.5, 0.0701], ["C", 0.3333, 0.8333, 0.0701], ["C", 0.1667, 1.0, 0.0701], ["C", 0.3333, 0.3333, 0.0701], ["C", 0.5, 0.6667, 0.0701], ["C", 0.5, 0.1667, 0.0701], ["C", 0.6667, 0.5, 0.0701], ["C", 0.8333, 0.8333, 0.0701], ["C", 0.6667, 1.0, 0.0701], ["C", 0.8333, 0.3333, 0.0701], ["C", 0.0, 0.6667, 0.0701], ["C", 0.0, 0.1667, 0.0701], ["Si", 0.1667, 0.5, 0.1124], ["Si", 0.3333, 0.8333, 0.1124], ["Si", 0.1667, 1.0, 0.1124], ["Si", 0.3333, 0.3333, 0.1124], ["Si", 0.5, 0.6667, 0.1124], ["Si", 0.5, 0.1667, 0.1124], ["Si", 0.6667, 0.5, 0.1124], ["Si", 0.8333, 0.8333, 0.1124], ["Si", 0.6667, 1.0, 0.1124], ["Si", 0.8333, 0.3333, 0.1124], ["Si", 0.0, 0.6667, 0.1124], ["Si", 0.0, 0.1667, 0.1124], ["C", 0.1667, 0.6667, 0.1265], ["C", 0.3333, 0.0, 0.1265], ["C", 0.1667, 0.1667, 0.1265], ["C", 0.3333, 0.5, 0.1265], ["C", 0.5, 0.8333, 0.1265], ["C", 0.5, 0.3333, 0.1265], ["C", 0.6667, 0.6667, 0.1265], ["C", 0.8333, 0.0, 0.1265], ["C", 0.6667, 0.1667, 0.1265], ["C", 0.8333, 0.5, 0.1265], ["C", 0.0, 0.8333, 0.1265], ["C", 0.0, 0.3333, 0.1265], ["Si", 0.1667, 0.6667, 0.1687], ["Si", 0.3333, 0.0, 0.1687], ["Si", 0.1667, 0.1667, 0.1687], ["Si", 0.3333, 0.5, 0.1687], ["Si", 0.5, 0.8333, 0.1687], ["Si", 0.5, 0.3333, 0.1687], ["Si", 0.6667, 0.6667, 0.1687], ["Si", 0.8333, 0.0, 0.1687], ["Si", 0.6667, 0.1667, 0.1687], ["Si", 0.8333, 0.5, 0.1687], ["Si", 0.0, 0.8333, 0.1687], ["Si", 0.0, 0.3333, 0.1687], ["C", 1.0, 0.5, 0.1826], ["C", 0.1667, 0.8333, 0.1826], ["C", 0.0, 0.0, 0.1826], ["C", 0.1667, 0.3333, 0.1826], ["C", 0.3333, 0.6667, 0.1826], ["C", 0.3333, 0.1667, 0.1826], ["C", 0.5, 0.5, 0.1826], ["C", 0.6667, 0.8333, 0.1826], ["C", 0.5, 1.0, 0.1826], ["C", 0.6667, 0.3333, 0.1826], ["C", 0.8333, 0.6667, 0.1826], ["C", 0.8333, 0.1667, 0.1826], ["Si", 1.0, 0.5, 0.2249], ["Si", 0.1667, 0.8333, 0.2249], ["Si", 0.0, 0.0, 0.2249], ["Si", 0.1667, 0.3333, 0.2249], ["Si", 0.3333, 0.6667, 0.2249], ["Si", 0.3333, 0.1667, 0.2249], ["Si", 0.5, 0.5, 0.2249], ["Si", 0.6667, 0.8333, 0.2249], ["Si", 0.5, 1.0, 0.2249], ["Si", 0.6667, 0.3333, 0.2249], ["Si", 0.8333, 0.6667, 0.2249], ["Si", 0.8333, 0.1667, 0.2249], ["C", 0.1667, 0.6667, 0.2389], ["C", 0.3333, 0.0, 0.2389], ["C", 0.1667, 0.1667, 0.2389], ["C", 0.3333, 0.5, 0.2389], ["C", 0.5, 0.8333, 0.2389], ["C", 0.5, 0.3333, 0.2389], ["C", 0.6667, 0.6667, 0.2389], ["C", 0.8333, 0.0, 0.2389], ["C", 0.6667, 0.1667, 0.2389], ["C", 0.8333, 0.5, 0.2389], ["C", 0.0, 0.8333, 0.2389], ["C", 0.0, 0.3333, 0.2389], ["H", 0.1667, 0.6667, 0.2628], ["H", 0.3333, 0.0, 0.2628], ["H", 0.1667, 0.1667, 0.2628], ["H", 0.3333, 0.5, 0.2628], ["H", 0.5, 0.8333, 0.2628], ["H", 0.5, 0.3333, 0.2628], ["H", 0.6667, 0.6667, 0.2628], ["H", 0.8333, 0.0, 0.2628], ["H", 0.6667, 0.1667, 0.2628], ["H", 0.8333, 0.5, 0.2628], ["H", 0.0, 0.8333, 0.2628], ["H", 0.0, 0.3333, 0.2628], ["O", 0.9901, 0.4936, 0.9632], ["O", 0.5033, 0.8844, 0.6923], ["O", 0.6663, 0.813, 0.9643], ["O", 0.2062, 0.7015, 0.8621], ["O", 0.4789, 0.2813, 0.7596], ["O", 0.0269, 0.3159, 0.9032], ["O", 0.3229, 0.6727, 0.9637], ["Si", 0.3153, 0.64, 0.8701], ["Si", 0.651, 0.3839, 0.7688], ["O", 0.6552, 0.3126, 0.6491], ["Y", 0.7176, 0.8736, 0.8893], ["Y", 0.9047, 0.2958, 0.7357], ["Si", 0.8876, 0.7514, 0.8408], ["O", 0.9851, 0.9848, 0.9644], ["O", 0.794, 0.8249, 0.8489], ["O", 0.2866, 0.654, 0.8106], ["O", 0.0664, 0.2391, 0.7582], ["O", 0.558, 0.6366, 0.7326], ["O", 0.3363, 0.2172, 0.6502], ["O", 0.8662, 0.7027, 0.6486], ["O", 0.1292, 0.9007, 0.7494], ["Si", 0.1928, 0.3829, 0.7745], ["O", 0.2795, 0.998, 0.8025], ["Y", 0.3316, 0.8376, 0.7358], ["O", 0.5219, 0.5257, 0.963], ["O", 0.9863, 0.794, 0.811], ["O", 0.2587, 0.4747, 0.8605], ["Y", 0.1396, 0.0166, 0.9332], ["Si", 0.3805, 0.5354, 0.7235], ["O", 0.1483, 0.7424, 0.7796], ["Si", 0.3664, 0.8311, 0.67], ["O", 0.5691, 0.9052, 0.7478], ["O", 0.8235, 0.079, 0.7766], ["O", 0.606, 0.9909, 0.9191], ["O", 0.06, 0.025, 0.788], ["O", 0.1426, 0.3391, 0.6473], ["O", 0.1702, 0.3354, 0.9634], ["Si", 0.7044, 0.2008, 0.8766], ["O", 0.6818, 0.8549, 0.6516], ["Si", 0.12, 0.8965, 0.7881], ["Si", 0.1135, 0.7436, 0.8855], ["O", 0.1492, 0.8481, 0.6448], ["O", 0.0056, 0.9905, 0.6466], ["O", 0.2362, 0.1379, 0.7205], ["O", 0.7999, 0.1181, 0.8727], ["O", 0.3463, 0.6644, 0.9052], ["O", 0.1105, 0.4784, 0.7721], ["O", 0.3169, 0.1563, 0.9614], ["Y", 0.6046, 0.1499, 0.6836], ["O", 0.7774, 0.5752, 0.8366], ["O", 0.5019, 0.6245, 0.7957], ["Si", 0.6662, 0.9275, 0.7759], ["O", 0.676, 0.3085, 0.9626], ["O", 0.0194, 0.3748, 0.6965], ["O", 0.2191, 0.3537, 0.8077], ["Si", 0.0892, 0.9792, 0.7235], ["O", 0.2455, 0.8203, 0.6921], ["Si", 0.6125, 0.6484, 0.7679], ["Y", 0.8326, 0.4925, 0.9326], ["O", 0.4581, 0.984, 0.6478], ["O", 0.9931, 0.7672, 0.8688], ["O", 0.3293, 0.4316, 0.7532], ["O", 0.3459, 0.2798, 0.8481], ["Y", 0.1588, 0.4821, 0.9335], ["O", 0.9546, 0.0306, 0.9006], ["O", 0.037, 0.61, 0.909], ["Si", 0.4091, 0.1996, 0.7272], ["O", 0.5156, 0.4946, 0.6491], ["O", 0.5675, 0.8931, 0.8058], ["O", 0.9739, 0.5108, 0.815], ["O", 0.3548, 0.4349, 0.6944], ["O", 0.4966, 0.306, 0.6982], ["Si", 0.1258, 0.602, 0.7965], ["O", 0.2227, 0.8938, 0.9028], ["O", 0.6878, 0.6833, 0.9151], ["O", 0.3314, 0.6942, 0.6486], ["Si", 0.2265, 0.3265, 0.8434], ["O", 0.8041, 0.6524, 0.9636], ["Y", 0.7008, 0.8968, 0.701], ["O", 0.6738, 0.3407, 0.8043], ["Si", 0.0112, 0.8501, 0.6597], ["O", 0.7928, 0.3549, 0.8579], ["O", 0.0659, 0.2037, 0.8534], ["O", 0.1788, 0.8493, 0.9621], ["Si", 0.4597, 0.7258, 0.816], ["O", 0.019, 0.875, 0.6951], ["Si", 0.9719, 0.1742, 0.884], ["Y", 0.4373, 0.1657, 0.8283], ["O", 0.515, 0.0321, 0.9649], ["O", 0.4511, 0.077, 0.7235], ["Si", 0.4226, 0.3617, 0.6721], ["O", 0.4739, 0.7329, 0.8525], ["O", 0.858, 0.2043, 0.6485], ["O", 0.0052, 0.4906, 0.6466], ["O", 0.7563, 0.3681, 0.7465], ["Si", 0.9691, 0.0683, 0.7675], ["Si", 0.8108, 0.4488, 0.8284], ["Si", 0.6653, 0.1336, 0.9426], ["O", 0.8041, 0.154, 0.9624], ["Si", 0.6641, 0.6712, 0.9502], ["O", 0.3078, 0.6313, 0.7237], ["Si", 0.0076, 0.3522, 0.6618], ["Y", 0.3676, 0.8534, 0.9333], ["O", 0.6838, 0.5487, 0.7717], ["O", 0.7641, 0.1194, 0.7075], ["O", 0.9483, 0.9963, 0.7337], ["O", 0.7152, 0.2557, 0.9123], ["O", 0.5468, 0.1155, 0.8624], ["O", 0.7339, 0.8178, 0.7723]]}, "structure_after_r2scan": {"lattice_angstrom": [[9.228, 5.328, 0.0], [-9.228, 5.328, 0.0], [0.0, 0.0, 44.789]], "sites_fractional": [["Si", 0.001, 0.5025, 0.6105], ["Si", 0.1651, 0.8368, 0.6088], ["Si", 0.0009, 0.0018, 0.6107], ["Si", 0.1637, 0.3354, 0.6111], ["Si", 0.3342, 0.6708, 0.6118], ["Si", 0.3347, 0.177, 0.6131], ["Si", 0.5052, 0.5009, 0.6128], ["Si", 0.6706, 0.8382, 0.6151], ["Si", 0.494, 0.9976, 0.6111], ["Si", 0.665, 0.3304, 0.6137], ["Si", 0.8362, 0.6699, 0.6119], ["Si", 0.8363, 0.1725, 0.6116], ["C", 0.1677, 0.6697, 0.5972], ["C", 0.3328, 0.0068, 0.5981], ["C", 0.1671, 0.17, 0.5982], ["C", 0.3357, 0.5023, 0.5996], ["C", 0.5021, 0.8351, 0.5983], ["C", 0.5021, 0.3354, 0.5978], ["C", 0.6683, 0.6701, 0.5995], ["C", 0.8347, 0.0039, 0.5989], ["C", 0.6649, 0.1643, 0.5987], ["C", 0.8318, 0.5004, 0.5989], ["C", 0.9985, 0.8351, 0.5957], ["C", 1.0, 0.3362, 0.5961], ["Si", 0.1667, 0.6668, 0.5553], ["Si", 0.3335, 0.0022, 0.5556], ["Si", 0.1669, 0.1672, 0.5557], ["Si", 0.334, 0.5005, 0.5563], ["Si", 0.5011, 0.8337, 0.556], ["Si", 0.5004, 0.3334, 0.5559], ["Si", 0.6668, 0.6673, 0.5565], ["Si", 0.8331, 0.0005, 0.5561], ["Si", 0.6663, 0.1659, 0.556], ["Si", 0.8324, 0.4998, 0.5561], ["Si", 0.9992, 0.8333, 0.5547], ["Si", 0.9997, 0.3333, 0.5549], ["C", 0.1667, 0.5, 0.5417], ["C", 0.3333, 0.8333, 0.5417], ["C", 0.1667, 1.0, 0.5417], ["C", 0.3333, 0.3333, 0.5417], ["C", 0.5, 0.6667, 0.5417], ["C", 0.5, 0.1667, 0.5417], ["C", 0.6667, 0.5, 0.5417], ["C", 0.8333, 0.8333, 0.5417], ["C", 0.6667, 1.0, 0.5417], ["C", 0.8333, 0.3333, 0.5417], ["C", 0.0, 0.6667, 0.5417], ["C", 0.0, 0.1667, 0.5417], ["Si", 0.1667, 0.5, 0.4994], ["Si", 0.3333, 0.8333, 0.4994], ["Si", 0.1667, 1.0, 0.4994], ["Si", 0.3333, 0.3333, 0.4994], ["Si", 0.5, 0.6667, 0.4994], ["Si", 0.5, 0.1667, 0.4994], ["Si", 0.6667, 0.5, 0.4994], ["Si", 0.8333, 0.8333, 0.4994], ["Si", 0.6667, 1.0, 0.4994], ["Si", 0.8333, 0.3333, 0.4994], ["Si", 0.0, 0.6667, 0.4994], ["Si", 0.0, 0.1667, 0.4994], ["C", 0.1667, 0.6667, 0.4853], ["C", 0.3333, 0.0, 0.4853], ["C", 0.1667, 0.1667, 0.4853], ["C", 0.3333, 0.5, 0.4853], ["C", 0.5, 0.8333, 0.4853], ["C", 0.5, 0.3333, 0.4853], ["C", 0.6667, 0.6667, 0.4853], ["C", 0.8333, 0.0, 0.4853], ["C", 0.6667, 0.1667, 0.4853], ["C", 0.8333, 0.5, 0.4853], ["C", 0.0, 0.8333, 0.4853], ["C", 0.0, 0.3333, 0.4853], ["Si", 0.1667, 0.6667, 0.4432], ["Si", 0.3333, 0.0, 0.4432], ["Si", 0.1667, 0.1667, 0.4432], ["Si", 0.3333, 0.5, 0.4432], ["Si", 0.5, 0.8333, 0.4432], ["Si", 0.5, 0.3333, 0.4432], ["Si", 0.6667, 0.6667, 0.4432], ["Si", 0.8333, 0.0, 0.4432], ["Si", 0.6667, 0.1667, 0.4432], ["Si", 0.8333, 0.5, 0.4432], ["Si", 0.0, 0.8333, 0.4432], ["Si", 0.0, 0.3333, 0.4432], ["C", 1.0, 0.5, 0.4293], ["C", 0.1667, 0.8333, 0.4293], ["C", 0.0, 0.0, 0.4293], ["C", 0.1667, 0.3333, 0.4293], ["C", 0.3333, 0.6667, 0.4293], ["C", 0.3333, 0.1667, 0.4293], ["C", 0.5, 0.5, 0.4293], ["C", 0.6667, 0.8333, 0.4293], ["C", 0.5, 1.0, 0.4293], ["C", 0.6667, 0.3333, 0.4293], ["C", 0.8333, 0.6667, 0.4293], ["C", 0.8333, 0.1667, 0.4293], ["Si", 1.0, 0.5, 0.387], ["Si", 0.1667, 0.8333, 0.387], ["Si", 0.0, 0.0, 0.387], ["Si", 0.1667, 0.3333, 0.387], ["Si", 0.3333, 0.6667, 0.387], ["Si", 0.3333, 0.1667, 0.387], ["Si", 0.5, 0.5, 0.387], ["Si", 0.6667, 0.8333, 0.387], ["Si", 0.5, 1.0, 0.387], ["Si", 0.6667, 0.3333, 0.387], ["Si", 0.8333, 0.6667, 0.387], ["Si", 0.8333, 0.1667, 0.387], ["C", 0.1667, 0.6667, 0.3729], ["C", 0.3333, 0.0, 0.3729], ["C", 0.1667, 0.1667, 0.3729], ["C", 0.3333, 0.5, 0.3729], ["C", 0.5, 0.8333, 0.3729], ["C", 0.5, 0.3333, 0.3729], ["C", 0.6667, 0.6667, 0.3729], ["C", 0.8333, 0.0, 0.3729], ["C", 0.6667, 0.1667, 0.3729], ["C", 0.8333, 0.5, 0.3729], ["C", 0.0, 0.8333, 0.3729], ["C", 0.0, 0.3333, 0.3729], ["H", 0.1667, 0.6667, 0.349], ["H", 0.3333, 0.0, 0.349], ["H", 0.1667, 0.1667, 0.349], ["H", 0.3333, 0.5, 0.349], ["H", 0.5, 0.8333, 0.349], ["H", 0.5, 0.3333, 0.349], ["H", 0.6667, 0.6667, 0.349], ["H", 0.8333, 0.0, 0.349], ["H", 0.6667, 0.1667, 0.349], ["H", 0.8333, 0.5, 0.349], ["H", 0.0, 0.8333, 0.349], ["H", 0.0, 0.3333, 0.349], ["Si", 0.9968, 0.4955, 0.0002], ["Si", 0.1687, 0.8319, 0.9988], ["Si", 0.9982, 0.9963, 0.9999], ["Si", 0.1659, 0.3281, 0.9998], ["Si", 0.3289, 0.6617, 0.0001], ["Si", 0.329, 0.1631, 0.9976], ["Si", 0.4991, 0.4983, 0.0005], ["Si", 0.6669, 0.8294, 0.0011], ["Si", 0.5035, 0.005, 0.0007], ["Si", 0.6649, 0.3314, 0.9997], ["Si", 0.8324, 0.6638, 0.0022], ["Si", 0.8302, 0.1625, 0.9997], ["C", 0.164, 0.6637, 0.0138], ["C", 0.3345, 0.9994, 0.0133], ["C", 0.1651, 0.1628, 0.0141], ["C", 0.3329, 0.498, 0.014], ["C", 0.4993, 0.8329, 0.0127], ["C", 0.497, 0.3302, 0.0129], ["C", 0.666, 0.6642, 0.0155], ["C", 0.8315, 0.9978, 0.0138], ["C", 0.6677, 0.167, 0.0145], ["C", 0.832, 0.4975, 0.0144], ["C", 0.0008, 0.8302, 0.0138], ["C", 0.9975, 0.3289, 0.0134], ["Si", 0.1658, 0.6662, 0.0559], ["Si", 0.3335, 0.0001, 0.0557], ["Si", 0.1666, 0.166, 0.0558], ["Si", 0.3332, 0.4994, 0.056], ["Si", 0.4997, 0.8333, 0.0559], ["Si", 0.4988, 0.3323, 0.0556], ["Si", 0.6665, 0.6662, 0.0569], ["Si", 0.8333, 0.0, 0.0561], ["Si", 0.6669, 0.1669, 0.0564], ["Si", 0.8332, 0.4996, 0.0564], ["Si", 0.0006, 0.8327, 0.056], ["Si", 0.9992, 0.3321, 0.0558], ["C", 0.1667, 0.5, 0.0701], ["C", 0.3333, 0.8333, 0.0701], ["C", 0.1667, 1.0, 0.0701], ["C", 0.3333, 0.3333, 0.0701], ["C", 0.5, 0.6667, 0.0701], ["C", 0.5, 0.1667, 0.0701], ["C", 0.6667, 0.5, 0.0701], ["C", 0.8333, 0.8333, 0.0701], ["C", 0.6667, 1.0, 0.0701], ["C", 0.8333, 0.3333, 0.0701], ["C", 0.0, 0.6667, 0.0701], ["C", 0.0, 0.1667, 0.0701], ["Si", 0.1667, 0.5, 0.1124], ["Si", 0.3333, 0.8333, 0.1124], ["Si", 0.1667, 1.0, 0.1124], ["Si", 0.3333, 0.3333, 0.1124], ["Si", 0.5, 0.6667, 0.1124], ["Si", 0.5, 0.1667, 0.1124], ["Si", 0.6667, 0.5, 0.1124], ["Si", 0.8333, 0.8333, 0.1124], ["Si", 0.6667, 1.0, 0.1124], ["Si", 0.8333, 0.3333, 0.1124], ["Si", 0.0, 0.6667, 0.1124], ["Si", 0.0, 0.1667, 0.1124], ["C", 0.1667, 0.6667, 0.1265], ["C", 0.3333, 0.0, 0.1265], ["C", 0.1667, 0.1667, 0.1265], ["C", 0.3333, 0.5, 0.1265], ["C", 0.5, 0.8333, 0.1265], ["C", 0.5, 0.3333, 0.1265], ["C", 0.6667, 0.6667, 0.1265], ["C", 0.8333, 0.0, 0.1265], ["C", 0.6667, 0.1667, 0.1265], ["C", 0.8333, 0.5, 0.1265], ["C", 0.0, 0.8333, 0.1265], ["C", 0.0, 0.3333, 0.1265], ["Si", 0.1667, 0.6667, 0.1687], ["Si", 0.3333, 0.0, 0.1687], ["Si", 0.1667, 0.1667, 0.1687], ["Si", 0.3333, 0.5, 0.1687], ["Si", 0.5, 0.8333, 0.1687], ["Si", 0.5, 0.3333, 0.1687], ["Si", 0.6667, 0.6667, 0.1687], ["Si", 0.8333, 0.0, 0.1687], ["Si", 0.6667, 0.1667, 0.1687], ["Si", 0.8333, 0.5, 0.1687], ["Si", 0.0, 0.8333, 0.1687], ["Si", 0.0, 0.3333, 0.1687], ["C", 1.0, 0.5, 0.1826], ["C", 0.1667, 0.8333, 0.1826], ["C", 0.0, 0.0, 0.1826], ["C", 0.1667, 0.3333, 0.1826], ["C", 0.3333, 0.6667, 0.1826], ["C", 0.3333, 0.1667, 0.1826], ["C", 0.5, 0.5, 0.1826], ["C", 0.6667, 0.8333, 0.1826], ["C", 0.5, 1.0, 0.1826], ["C", 0.6667, 0.3333, 0.1826], ["C", 0.8333, 0.6667, 0.1826], ["C", 0.8333, 0.1667, 0.1826], ["Si", 1.0, 0.5, 0.2249], ["Si", 0.1667, 0.8333, 0.2249], ["Si", 0.0, 0.0, 0.2249], ["Si", 0.1667, 0.3333, 0.2249], ["Si", 0.3333, 0.6667, 0.2249], ["Si", 0.3333, 0.1667, 0.2249], ["Si", 0.5, 0.5, 0.2249], ["Si", 0.6667, 0.8333, 0.2249], ["Si", 0.5, 1.0, 0.2249], ["Si", 0.6667, 0.3333, 0.2249], ["Si", 0.8333, 0.6667, 0.2249], ["Si", 0.8333, 0.1667, 0.2249], ["C", 0.1667, 0.6667, 0.2389], ["C", 0.3333, 0.0, 0.2389], ["C", 0.1667, 0.1667, 0.2389], ["C", 0.3333, 0.5, 0.2389], ["C", 0.5, 0.8333, 0.2389], ["C", 0.5, 0.3333, 0.2389], ["C", 0.6667, 0.6667, 0.2389], ["C", 0.8333, 0.0, 0.2389], ["C", 0.6667, 0.1667, 0.2389], ["C", 0.8333, 0.5, 0.2389], ["C", 0.0, 0.8333, 0.2389], ["C", 0.0, 0.3333, 0.2389], ["H", 0.1667, 0.6667, 0.2628], ["H", 0.3333, 0.0, 0.2628], ["H", 0.1667, 0.1667, 0.2628], ["H", 0.3333, 0.5, 0.2628], ["H", 0.5, 0.8333, 0.2628], ["H", 0.5, 0.3333, 0.2628], ["H", 0.6667, 0.6667, 0.2628], ["H", 0.8333, 0.0, 0.2628], ["H", 0.6667, 0.1667, 0.2628], ["H", 0.8333, 0.5, 0.2628], ["H", 0.0, 0.8333, 0.2628], ["H", 0.0, 0.3333, 0.2628], ["O", 0.987, 0.4882, 0.9634], ["O", 0.5075, 0.8691, 0.6923], ["O", 0.6691, 0.8072, 0.9643], ["O", 0.2062, 0.6705, 0.8614], ["O", 0.4836, 0.2549, 0.7598], ["O", 0.0328, 0.2872, 0.9035], ["O", 0.3175, 0.658, 0.9637], ["Si", 0.3168, 0.6117, 0.8703], ["Si", 0.6561, 0.3545, 0.7691], ["O", 0.6529, 0.3073, 0.6492], ["Y", 0.722, 0.8436, 0.8868], ["Y", 0.9122, 0.27, 0.7359], ["Si", 0.892, 0.7232, 0.8388], ["O", 0.9905, 0.9812, 0.9642], ["O", 0.7962, 0.7951, 0.8461], ["O", 0.2916, 0.6244, 0.8103], ["O", 0.0718, 0.2112, 0.759], ["O", 0.5633, 0.6093, 0.7336], ["O", 0.3371, 0.2086, 0.6501], ["O", 0.8663, 0.6955, 0.6485], ["O", 0.1341, 0.8747, 0.7491], ["Si", 0.1974, 0.3557, 0.7751], ["O", 0.2833, 0.9664, 0.8026], ["Y", 0.344, 0.8221, 0.7355], ["O", 0.5221, 0.5219, 0.9637], ["O", 0.9841, 0.7579, 0.8082], ["O", 0.2674, 0.4474, 0.861], ["Y", 0.1432, 0.9996, 0.9341], ["Si", 0.3862, 0.514, 0.7246], ["O", 0.1563, 0.7157, 0.779], ["Si", 0.372, 0.8238, 0.6699], ["O", 0.5813, 0.885, 0.7477], ["O", 0.8302, 0.0507, 0.7784], ["O", 0.613, 0.9488, 0.9182], ["O", 0.0676, 0.9975, 0.7888], ["O", 0.1408, 0.333, 0.6475], ["O", 0.1685, 0.3296, 0.9642], ["Si", 0.7108, 0.1743, 0.8765], ["O", 0.683, 0.8483, 0.651], ["Si", 0.1247, 0.866, 0.7875], ["Si", 0.1145, 0.7176, 0.8843], ["O", 0.1521, 0.842, 0.6451], ["O", 0.0068, 0.9832, 0.6473], ["O", 0.2425, 0.1144, 0.721], ["O", 0.8061, 0.0921, 0.8724], ["O", 0.3421, 0.6387, 0.9054], ["O", 0.1136, 0.4492, 0.7722], ["O", 0.3151, 0.1494, 0.9616], ["Y", 0.6233, 0.144, 0.6825], ["O", 0.7834, 0.5458, 0.8372], ["O", 0.5093, 0.5953, 0.7966], ["Si", 0.6735, 0.8998, 0.7762], ["O", 0.6735, 0.331, 0.9637], ["O", 0.0157, 0.3671, 0.6967], ["O", 0.2245, 0.3267, 0.8082], ["Si", 0.0945, 0.9563, 0.7238], ["O", 0.2515, 0.8082, 0.6928], ["Si", 0.6194, 0.6199, 0.7686], ["Y", 0.822, 0.4802, 0.9333], ["O", 0.4635, 0.9785, 0.6483], ["O", 0.0047, 0.7512, 0.866], ["O", 0.3332, 0.4057, 0.7536], ["O", 0.3533, 0.2523, 0.8481], ["Y", 0.1475, 0.4636, 0.9337], ["O", 0.9554, 0.9998, 0.8999], ["O", 0.0282, 0.5842, 0.9073], ["Si", 0.4169, 0.1807, 0.7266], ["O", 0.5171, 0.4874, 0.6495], ["O", 0.571, 0.8635, 0.8057], ["O", 0.9804, 0.4844, 0.815], ["O", 0.3563, 0.4171, 0.6948], ["O", 0.5013, 0.2935, 0.6983], ["Si", 0.1318, 0.5752, 0.7961], ["O", 0.2247, 0.8661, 0.902], ["O", 0.6901, 0.6645, 0.9157], ["O", 0.3334, 0.6881, 0.6482], ["Si", 0.2337, 0.2993, 0.8438], ["O", 0.8082, 0.6511, 0.9643], ["Y", 0.7043, 0.877, 0.6997], ["O", 0.6805, 0.3118, 0.8044], ["Si", 0.0125, 0.8414, 0.6594], ["O", 0.8001, 0.3277, 0.8582], ["O", 0.0738, 0.1758, 0.8538], ["O", 0.1826, 0.8409, 0.9621], ["Si", 0.4641, 0.6965, 0.8161], ["O", 0.0198, 0.8571, 0.695], ["Si", 0.9777, 0.1464, 0.884], ["Y", 0.4403, 0.1341, 0.8284], ["O", 0.5244, 0.024, 0.9622], ["O", 0.4654, 0.0633, 0.7221], ["Si", 0.4284, 0.3504, 0.672], ["O", 0.4766, 0.7054, 0.8527], ["O", 0.8553, 0.2031, 0.6487], ["O", 0.0077, 0.4889, 0.6467], ["O", 0.7586, 0.3346, 0.7466], ["Si", 0.9754, 0.0412, 0.7688], ["Si", 0.8175, 0.4206, 0.8285], ["Si", 0.6723, 0.0906, 0.9398], ["O", 0.8082, 0.1473, 0.9623], ["Si", 0.6662, 0.6637, 0.9509], ["O", 0.3177, 0.6137, 0.7259], ["Si", 0.0082, 0.3496, 0.6618], ["Y", 0.3674, 0.8317, 0.9333], ["O", 0.6905, 0.5198, 0.772], ["O", 0.774, 0.0981, 0.7069], ["O", 0.9537, 0.9711, 0.7349], ["O", 0.7139, 0.2196, 0.9128], ["O", 0.5529, 0.0875, 0.8624], ["O", 0.7397, 0.7893, 0.773]]}, "definitions": "The barrier for holes is the channel's valence edge less the insulator's, and that for electrons is the insulator's conduction edge less the channel's. By our own rule, the glass's valence edge passes over one filled level for every 20 anions, which in oxides usually puts it 0.2 to 0.7 eV under the highest, and with nitrogen can put it further. Its conduction edge passes over up to as many empty levels that are spread over fewer than ten atoms.", "run_times": ["r²SCAN and HSE06 on the channel's crystal (8 atoms): 8 s on 16 vCPUs (Intel Xeon).", "melt, quench and vibrations of the glass with PET-MAD, 6 runs (114 atoms): 1,018 to 1,078 s each on 4 vCPUs (Intel Xeon).", "r²SCAN relaxation of the glass in the DFT code, 6 runs (114 atoms): 362 to 572 s each on 16 vCPUs (AMD EPYC, Intel Xeon).", "levels of the glass in the DFT code, once with HSE06 and twice with dielectric-dependent PBE0, 6 runs (114 atoms): 192 to 746 s each on 16 vCPUs (AMD EPYC, Intel Xeon).", "melt and quench of the insulator on the channel with PET-MAD, 10 runs (277 atoms): 970 to 1,846 s each on 16 vCPUs (AMD EPYC, Intel Xeon).", "r²SCAN relaxation of the stack in the DFT code, 10 runs (373 atoms): 137 to 242 s each on 16 vCPUs (AMD EPYC, Intel Xeon)."]}